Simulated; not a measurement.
{"formula": "Ca3CrN4", "space_group": "Pmn2_1", "property": "band gap", "method": {"name": "HSE06, without phonons or spin–orbit coupling, but for the values that name the coupling", "program": "dft", "known_error": "In our tests on eight compounds of Cr, Fe, Co or Ni without moments, HSE06's gap was always wider than the measured one, by 0.5 to 2.3 eV, about as much as it lay above plain r²SCAN's."}, "notes": ["HSE06's band edges were sought on its k-mesh, at points where the ground state's bands lie at or near their edges, and where its own levels pointed to a narrower gap. So a place that symmetry doesn't fix is usually taken from those bands, and is only rough.", "Coordinates of k are in the reciprocal axes of the conventional cell."], "structure": {"cell": {"a": 7.447, "b": 6.472, "c": 5.135}, "sites": [["Ca", "2a", 0, 0.141, 0], ["Ca", "4b", 0.2423, 0.3265, 0.4999], ["Cr", "2a", 0, 0.8202, 0.4475], ["N", "2a", 0, 0.0871, 0.5213], ["N", "2a", 0, 0.8135, 0.1182], ["N", "4b", 0.2023, 0.6924, 0.5313]], "relaxed_in": "r²SCAN", "starting_structure": "a guess, made by putting other elements into a known structure and scaling its cell"}, "values": {"band_gap_eV": 2.82, "gap_type": "indirect", "valence_top_at": "zone-boundary point k = (0, 0.5, 0)", "conduction_bottom_at": "near k = (0, 0.5, 0.33)", "least_direct_gap_eV": 2.93, "least_direct_gap_at": "near k = (0.01, 0.5, 0.23)", "band_gap_with_spin_orbit_eV": 2.82}, "ground_state": {"method": "r²SCAN", "program": "dft", "energy_above_hull_meV_per_atom": 110, "band_gap_eV": 1.98, "magnetic_order": "none"}, "notes_on_the_results": {"notes": ["Spin–orbit coupling doesn't change the gap in r²SCAN on this structure, and so is taken not to change HSE06's.", "The remaining notes are on the crystal's structure and ground state.", "The crystal lies 110 meV per atom above another structure of this formula, one built by analogy with a form of Sr₃CrN₄, in space group Pbca."]}, "run_times": {"this_property": ["HSE06 single point with band energies (16 atoms, 54 k-points, bands at 8 k-points): 27 s on 16 vCPUs (AMD EPYC).", "r²SCAN+SOC single point with band energies (16 atoms, 54 k-points, with a search for the band edges over many further k-points): 42 s on 16 vCPUs (AMD EPYC).", "Together these used 18 vCPU-minutes.", "Of these, the runs added for a study of the band edges with spin–orbit coupling (methods run: r²SCAN+SOC) used 11 vCPU-minutes.", "A calculation may also rest on runs that weren't added for it."]}}